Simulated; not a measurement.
{"formula": "LaOs4Sb12", "space_group": "Im-3", "property": "sound speeds, the Debye temperature, and rough estimates of the thermal conductivity", "method": {"name": "Christoffel's equation for sound, starting from the crystal as relaxed in r²SCAN+D3", "program": "dft", "run_in": "r²SCAN+D3", "by_quantity": ["Debye temperature, longitudinal speed of sound, transverse speed of sound: r²SCAN+D3, from the elastic constants"], "in_general": "The elastic constants, from strained cells in the ground state's own method, give the speeds and the Debye temperature. Cahill's model gives the conductivity of a glass, and Slack's formula a rough one for the crystal, with no scattering calculated and the anharmonicity guessed from Poisson's ratio. In our test on 51 measured crystals, with r²SCAN's elastic constants, Slack's was typically off by a factor of 2.6, either way. The ground state's own program gives the stresses. Our own scripts fit the elastic constants to them, and apply the published formulas."}, "structure": {"cell": {"a": 9.318}, "sites": [["La", "2a", 0, 0, 0], ["Os", "8c", 0.25, 0.25, 0.25], ["Sb", "24g", 0, 0.1569, 0.3409]], "relaxed_in": "r²SCAN+D3", "starting_structure": "a calculated one from the Materials Project"}, "values": {"longitudinal_sound_speed_of_a_polycrystal_in_km/s": 4.55, "shear_sound_speed_of_a_polycrystal_in_km/s": 2.56, "Debye_mean_of_the_sound_speeds_in_km/s": 2.83, "highest_sound_speed_in_any_direction_in_km/s": 4.93, "lowest_sound_speed_in_any_direction_in_km/s": 2.28, "acoustic_impedance_of_a_polycrystal_in_MRayl": 44.1, "Debye_temperature_from_the_elastic_constants_in_K": 293, "least_lattice_thermal_conductivity_at_300_K_by_Cahill's_model_in_W/(m_K)": 0.61, "lattice_thermal_conductivity_at_300_K_by_Slack's_formula_in_W/(m_K)": null}, "notes_on_the_results": {"notes": ["Sound, from the elastic constants by the DFT code's r²SCAN+D3: in a polycrystal 4.55 km/s lengthwise and 2.56 in shear, from a bulk modulus of 116 GPa, a shear modulus of 63.6 GPa and a density of 9.69 g/cm³. Its acoustic impedance is 44.1 MRayl.", "The three waves' speeds in km/s are 4.93, 2.28 and 2.28 along a. Over all directions they range from 2.28 to 4.93.", "Debye temperature: 293 K, from a mean speed of 2.83 km/s, which is over the single crystal's directions and weights the slowest waves most.", "Cahill's model gives 0.61 W/(m K) at 300 K for the conductivity that its lattice would have as a glass, which is roughly the least that it could have.", "In r²SCAN+D3 it is a metal, whose electrons carry and scatter heat, so Slack's estimate is left out."]}, "run_times": {"this_calculation": ["r²SCAN+D3 relaxation in a fixed cell for the elastic constants, 2 runs (17 atoms, 9×9×9 k-mesh, 5 steps): 4.3 to 8.1 min each on 16 vCPUs."]}}